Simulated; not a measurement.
{"formula": "BiTaW2O10", "space_group": "Amm2", "property": "band gap", "method": {"name": "HSE06, without phonons or spin–orbit coupling, but for the values that name the coupling", "program": "dft", "known_error": "In our tests on 150 semiconductors to which it gave 1 to 4 eV, HSE06 missed the measured gap by 0.3 eV on average, and was up to about 1 eV too narrow in ionic ones."}, "notes": ["HSE06's band edges were sought on its k-mesh, at points where the ground state's bands lie at or near their edges, and where its own levels pointed to a narrower gap. So a place that symmetry doesn't fix is usually taken from those bands, and is only rough.", "The change that spin–orbit coupling makes to the gap is from HSE06 made self-consistent with it.", "Coordinates of k are in the reciprocal axes of the conventional cell."], "structure": {"cell": {"a": 3.77, "b": 12.885, "c": 7.786}, "sites": [["Bi", "2a", 0, 0, 0], ["Ta", "2a", 0, 0, 0.4768], ["W", "4d", 0, 0.2454, 0.7435], ["O", "2b", 0.5, 0, 0.4343], ["O", "2b", 0.5, 0, 0.8745], ["O", "4d", 0, 0.1128, 0.2775], ["O", "4d", 0, 0.1126, 0.636], ["O", "4d", 0, 0.2017, 0.9607], ["O", "4e", 0.5, 0.2521, 0.2127]], "relaxed_in": "r²SCAN", "starting_structure": "a calculated one from the Alexandria database"}, "values": {"band_gap_eV": 1.84, "gap_type": "indirect", "valence_top_at": "near k = (0.25, 1, 0)", "conduction_bottom_at": "Γ", "least_direct_gap_eV": 2.39, "least_direct_gap_at": "Γ", "band_gap_with_spin_orbit_eV": 1.81, "least_direct_gap_with_spin_orbit_eV": 2.32}, "ground_state": {"method": "r²SCAN", "program": "dft", "energy_above_hull_meV_per_atom": 101, "band_gap_eV": 1.2, "band_gap_with_spin_orbit_eV": 1.24, "magnetic_order": "none"}, "run_times": {"this_property": ["HSE06 single point with band energies, 2 runs (14 atoms): 13 s (45 k-points, bands at 1 k-point) and 35 s (105 k-points, bands at 6 k-points) on 16 vCPUs (AMD EPYC).", "HSE06+SOC single point with band energies (14 atoms, 45 k-points, bands at 1 k-point): 92 s on 16 vCPUs (AMD EPYC).", "Together these used 37 vCPU-minutes."]}}